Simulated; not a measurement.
{"series": "A free film of a compound in the phase rutile (P4₂/mnm) with (101) faces, 6 layers of cations thick, with its lattice free, bare", "what_changes": "the compound", "about": "These values are gathered from the members' own records, and the series may have further members that aren't given here. A pair of members is compared in the methods that have both. The methods disagree on it if two put it in opposite orders, each by more than any stated margin, and it's otherwise too close to tell if one is within that margin. Signs are counted likewise. A percentage is null where the mean size is within the margin. Agreement between methods doesn't show that they're right.", "quantities": [{"quantity": "the mean surface energy of its two faces, in J/m²", "methods_and_checks": ["Single points, in VASP unless another code is named, on r²SCAN+rVV10 structures that the learned potential PET-MAD searched, at 0 K with static nuclei. One-shot HSE06 is HSE06's energy and levels on r²SCAN+rVV10's orbitals, without self-consistency. r²SCAN+rVV10's bare surface energies, as means over Wulff shapes, against 17 measured on oxides, nearly all by calorimetry on powders: 28% off on average (our mark is 25%), and 7 are too large in size; the changes between them are 79% off (mark 50%), and 37 of 49 go the right way. This missed our marks. The measurements disagree too: monoclinic ZrO2 has 3.45 J/m² by its heat of solution (Radha et al., 2009), and 1.93 by that of adsorbing water (Drazin and Castro, 2015). r²SCAN+rVV10's shifts of the outer atoms, against 18 from diffraction on TiO2, Al2O3, MgO and ZnO: 64% off on average (our mark is 40%), and 12 are too large in size; 16 of 18 have the right sign. This missed our marks. A search with twice the effort, from another seed, found a lower form, by over 0.02 J/m², in 0 of 40 bare films that keep their phase. The largest gain was 0.00 J/m², or 0% of their mean surface energy. The records give the forms so found, but a film with no such start may have missed as much."], "members": [{"member": "TiO2", "r²SCAN+rVV10": 1.462, "r²SCAN": 1.239, "PBEsol": 1.128, "LDA": 1.359, "one-shot HSE06": 1.103, "HSE06": 1.115}, {"member": "SnO2", "r²SCAN+rVV10": 1.896, "r²SCAN": 1.704, "PBEsol": 1.545, "LDA": 1.737, "one-shot HSE06": 1.609}, {"member": "GeO2", "r²SCAN+rVV10": 2.031, "r²SCAN": 1.789, "PBEsol": 1.626, "LDA": 1.881, "one-shot HSE06": 1.647}], "agreement": {"margin": 0.02, "all methods": {"on_each_member's_sign": {"agree": 3, "disagree": 0}, "on_each_pair's_order": {"agree": 3, "disagree": 0}}, "r²SCAN against r²SCAN+rVV10": {"on_each_member's_sign": {"agree": 3, "disagree": 0}, "on_each_pair's_order": {"agree": 3, "disagree": 0}, "mean_difference": -0.219, "mean_absolute_difference_as_percent_of_the_mean_size": 12.2, "mean_absolute_difference_in_changes_between_members_as_percent_of_their_mean_size": 8.8}, "PBEsol against r²SCAN+rVV10": {"on_each_member's_sign": {"agree": 3, "disagree": 0}, "on_each_pair's_order": {"agree": 3, "disagree": 0}, "mean_difference": -0.363, "mean_absolute_difference_as_percent_of_the_mean_size": 20.2, "mean_absolute_difference_in_changes_between_members_as_percent_of_their_mean_size": 12.5}, "LDA against r²SCAN+rVV10": {"on_each_member's_sign": {"agree": 3, "disagree": 0}, "on_each_pair's_order": {"agree": 3, "disagree": 0}, "mean_difference": -0.137, "mean_absolute_difference_as_percent_of_the_mean_size": 7.6, "mean_absolute_difference_in_changes_between_members_as_percent_of_their_mean_size": 9.8}, "one-shot HSE06 against r²SCAN+rVV10": {"on_each_member's_sign": {"agree": 3, "disagree": 0}, "on_each_pair's_order": {"agree": 3, "disagree": 0}, "mean_difference": -0.343, "mean_absolute_difference_as_percent_of_the_mean_size": 19.1, "mean_absolute_difference_in_changes_between_members_as_percent_of_their_mean_size": 17.0}}}, {"quantity": "the film's energy over the compound's usual crystal, in meV per cation", "methods_and_checks": ["Single points, in VASP unless another code is named, on r²SCAN+rVV10 structures that the learned potential PET-MAD searched, at 0 K with static nuclei. One-shot HSE06 is HSE06's energy and levels on r²SCAN+rVV10's orbitals, without self-consistency. r²SCAN+rVV10's bare surface energies, as means over Wulff shapes, against 17 measured on oxides, nearly all by calorimetry on powders: 28% off on average (our mark is 25%), and 7 are too large in size; the changes between them are 79% off (mark 50%), and 37 of 49 go the right way. This missed our marks. The measurements disagree too: monoclinic ZrO2 has 3.45 J/m² by its heat of solution (Radha et al., 2009), and 1.93 by that of adsorbing water (Drazin and Castro, 2015). r²SCAN+rVV10's shifts of the outer atoms, against 18 from diffraction on TiO2, Al2O3, MgO and ZnO: 64% off on average (our mark is 40%), and 12 are too large in size; 16 of 18 have the right sign. This missed our marks. A search with twice the effort, from another seed, found a lower form, by over 0.02 J/m², in 0 of 40 bare films that keep their phase. The largest gain was 0.00 J/m², or 0% of their mean surface energy. The records give the forms so found, but a film with no such start may have missed as much."], "members": [{"member": "TiO2", "r²SCAN+rVV10": 380.0, "r²SCAN": 322.1, "PBEsol": 293.2, "LDA": 353.3, "one-shot HSE06": 286.8, "HSE06": 290.0}, {"member": "SnO2", "r²SCAN+rVV10": 536.1, "r²SCAN": 482.0, "PBEsol": 437.0, "LDA": 491.2, "one-shot HSE06": 455.0}, {"member": "GeO2", "r²SCAN+rVV10": 489.3, "r²SCAN": 431.1, "PBEsol": 391.7, "LDA": 453.3, "one-shot HSE06": 396.9}], "agreement": {"margin": 3.0, "all methods": {"on_each_member's_sign": {"agree": 3, "disagree": 0}, "on_each_pair's_order": {"agree": 3, "disagree": 0}}, "r²SCAN against r²SCAN+rVV10": {"on_each_member's_sign": {"agree": 3, "disagree": 0}, "on_each_pair's_order": {"agree": 3, "disagree": 0}, "mean_difference": -56.7, "mean_absolute_difference_as_percent_of_the_mean_size": 12.1, "mean_absolute_difference_in_changes_between_members_as_percent_of_their_mean_size": 2.6}, "PBEsol against r²SCAN+rVV10": {"on_each_member's_sign": {"agree": 3, "disagree": 0}, "on_each_pair's_order": {"agree": 3, "disagree": 0}, "mean_difference": -94.5, "mean_absolute_difference_as_percent_of_the_mean_size": 20.2, "mean_absolute_difference_in_changes_between_members_as_percent_of_their_mean_size": 7.9}, "LDA against r²SCAN+rVV10": {"on_each_member's_sign": {"agree": 3, "disagree": 0}, "on_each_pair's_order": {"agree": 3, "disagree": 0}, "mean_difference": -35.9, "mean_absolute_difference_as_percent_of_the_mean_size": 7.7, "mean_absolute_difference_in_changes_between_members_as_percent_of_their_mean_size": 11.7}, "one-shot HSE06 against r²SCAN+rVV10": {"on_each_member's_sign": {"agree": 3, "disagree": 0}, "on_each_pair's_order": {"agree": 3, "disagree": 0}, "mean_difference": -88.9, "mean_absolute_difference_as_percent_of_the_mean_size": 19.0, "mean_absolute_difference_in_changes_between_members_as_percent_of_their_mean_size": 7.8}}}, {"quantity": "the film's gap, in eV", "methods_and_checks": ["Single points, in VASP unless another code is named, on r²SCAN+rVV10 structures that the learned potential PET-MAD searched, at 0 K with static nuclei. One-shot HSE06 is HSE06's energy and levels on r²SCAN+rVV10's orbitals, without self-consistency. The crystals' ionisation energies in HSE06, one-shot or self-consistent, against 9 from photoemission on oxides and GaN: 7% off on average (our mark is 10%), and 3 are too large in size; the changes between them are 71% off (mark 50%), and 24 of 27 go the right way. This missed our marks. A search with twice the effort, from another seed, found a lower form, by over 0.02 J/m², in 0 of 40 bare films that keep their phase. The largest gain was 0.00 J/m², or 0% of their mean surface energy. The records give the forms so found, but a film with no such start may have missed as much. One-shot gaps are wider than self-consistent ones by 10% in TiO2, 32% in CeO2, and within 5% of them in our other compounds that had both."], "members": [{"member": "TiO2", "r²SCAN+rVV10": 2.4, "one-shot HSE06": 4.0, "HSE06": 3.59}, {"member": "SnO2", "r²SCAN+rVV10": 1.49, "one-shot HSE06": 2.54}, {"member": "GeO2", "r²SCAN+rVV10": 1.99, "one-shot HSE06": 3.18}], "agreement": {"margin": 0.05, "all methods": {"on_each_member's_sign": {"agree": 3, "disagree": 0}, "on_each_pair's_order": {"agree": 3, "disagree": 0}}, "one-shot HSE06 against r²SCAN+rVV10": {"on_each_member's_sign": {"agree": 3, "disagree": 0}, "on_each_pair's_order": {"agree": 3, "disagree": 0}, "mean_difference": 1.28, "mean_absolute_difference_as_percent_of_the_mean_size": 65.3, "mean_absolute_difference_in_changes_between_members_as_percent_of_their_mean_size": 60.4}}}, {"quantity": "the crystal's ionisation energy through the film's faces, as their mean, in eV", "methods_and_checks": ["Single points, in VASP unless another code is named, on r²SCAN+rVV10 structures that the learned potential PET-MAD searched, at 0 K with static nuclei. One-shot HSE06 is HSE06's energy and levels on r²SCAN+rVV10's orbitals, without self-consistency. The crystals' ionisation energies in HSE06, one-shot or self-consistent, against 9 from photoemission on oxides and GaN: 7% off on average (our mark is 10%), and 3 are too large in size; the changes between them are 71% off (mark 50%), and 24 of 27 go the right way. This missed our marks. A search with twice the effort, from another seed, found a lower form, by over 0.02 J/m², in 0 of 40 bare films that keep their phase. The largest gain was 0.00 J/m², or 0% of their mean surface energy. The records give the forms so found, but a film with no such start may have missed as much. One-shot gaps are wider than self-consistent ones by 10% in TiO2, 32% in CeO2, and within 5% of them in our other compounds that had both."], "members": [{"member": "TiO2", "r²SCAN+rVV10": 6.89, "one-shot HSE06": 7.58, "HSE06": 7.6}, {"member": "SnO2", "r²SCAN+rVV10": 7.82, "one-shot HSE06": 8.69}, {"member": "GeO2", "r²SCAN+rVV10": 7.98, "one-shot HSE06": 8.87}], "agreement": {"margin": 0.05, "all methods": {"on_each_member's_sign": {"agree": 3, "disagree": 0}, "on_each_pair's_order": {"agree": 3, "disagree": 0}}, "one-shot HSE06 against r²SCAN+rVV10": {"on_each_member's_sign": {"agree": 3, "disagree": 0}, "on_each_pair's_order": {"agree": 3, "disagree": 0}, "mean_difference": 0.817, "mean_absolute_difference_as_percent_of_the_mean_size": 10.8, "mean_absolute_difference_in_changes_between_members_as_percent_of_their_mean_size": 18.3}}}, {"quantity": "the mean strain of the free lattice, in per cent", "methods_and_checks": ["Single points, in VASP unless another code is named, on r²SCAN+rVV10 structures that the learned potential PET-MAD searched, at 0 K with static nuclei. One-shot HSE06 is HSE06's energy and levels on r²SCAN+rVV10's orbitals, without self-consistency. It hasn't been checked against measurements. A search with twice the effort, from another seed, found a lower form, by over 0.02 J/m², in 0 of 40 bare films that keep their phase. The largest gain was 0.00 J/m², or 0% of their mean surface energy. The records give the forms so found, but a film with no such start may have missed as much."], "members": [{"member": "TiO2", "r²SCAN+rVV10": -0.1}, {"member": "SnO2", "r²SCAN+rVV10": -1.25}, {"member": "GeO2", "r²SCAN+rVV10": -1.14}]}]}